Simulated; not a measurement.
{"formula": "Cs2KRh(CN)6", "space_group": "P2_1/c", "property": "effective masses", "method": {"name": "HSE06 with spin–orbit coupling and without phonons, as the bare bands' conductivity masses, averaged over each edge's carriers at 300 K", "program": "dft", "known_error": "We have no test on bands so narrow, and in our tests on 15 crystals without moments and with gaps over 1 eV, HSE06's electron masses were typically 10% from the measured ones, while holes' are less sure."}, "notes": ["Coordinates of k are in the reciprocal axes of the conventional cell.", "The remaining notes are on the crystal's structure and ground state.", "The gap in r²SCAN is typically 20 to 30% too narrow, by our tests."], "caution": "Some of these results are doubtful; see the notes after them.", "structure": {"cell": {"a": 7.741, "b": 8.268, "c": 13.523, "beta": 124.19}, "sites": [["Cs", "4e", 0.2225, 0.0741, 0.748], ["K", "2a", 0, 0, 0], ["Rh", "2d", 0.5, 0, 0.5], ["C", "4e", 0.2537, 0.1315, 0.465], ["C", "4e", 0.3265, 0.7018, 0.9548], ["C", "4e", 0.4103, 0.0261, 0.33], ["N", "4e", 0.108, 0.2059, 0.4421], ["N", "4e", 0.2234, 0.6828, 0.4276], ["N", "4e", 0.3594, 0.0451, 0.232]], "relaxed_in": "r²SCAN", "starting_structure": "a calculated one from the Open Quantum Materials Database"}, "values": {"electron_mass_mₑ": 21, "electron_mass_in_the_lightest_direction_mₑ": 11, "electron_mass_in_the_heaviest_direction_mₑ": 41, "electron_density_of_states_mass_mₑ": 14, "effective_density_of_conduction_states_at_300_K_per_cm3": 1.3e+21, "hole_mass_mₑ": "over 50", "hole_mass_in_the_lightest_direction_mₑ": 44, "hole_mass_in_the_heaviest_direction_mₑ": "over 50", "hole_density_of_states_mass_mₑ": 19, "effective_density_of_valence_states_at_300_K_per_cm3": 2.1e+21}, "ground_state": {"method": "r²SCAN", "program": "dft", "energy_above_hull_meV_per_atom": 1, "magnetic_order": "none"}, "notes_on_the_results": {"notes": ["Electrons at 300 K, from the DFT code's levels in HSE06, with spin–orbit coupling. The sums are on a k-mesh of 216 points, which is filled where there are carriers. HSE06's levels were found at 66 distinct points, and give a gap of 7.09 eV. The electrons lie in one valley at the zone-boundary point k = (0.5, 0, 0).", "Over all their valleys, the conductivity mass is 11.4 mₑ at 11° from a, 30.5 at 11° from the normal to the ab plane and 40.7 along b, with a harmonic mean of 20.7. The density-of-states mass is 14.2 mₑ, and so the complexity factor is 0.6, which is that mass over the conductivity mass's harmonic mean in all three directions, both unrounded, to the power 3/2. Somewhere among the calculated states within 0.1 eV of the edge, the band meets the next.", "The sums are corrected by the error that their k-mesh leaves in r²SCAN, which changes the mean mass by 9%.", "Holes at 300 K, from the DFT code's levels in HSE06, with spin–orbit coupling. The sums are on a k-mesh of 216 points, which is filled where there are carriers. HSE06's levels were found at 71 distinct points, and give a gap of 7.09 eV. The holes lie in one valley at the zone-boundary point k = (0.5, 0.5, −0.5).", "Over all their valleys, the conductivity mass is 44.5 mₑ at 5° from the normal to the bc plane, 78 along b and 110 at 5° from c, with a harmonic mean of 67. The density-of-states mass is 19.1 mₑ, and so the complexity factor is 0.2, which is that mass over the conductivity mass's harmonic mean in all three directions, both unrounded, to the power 3/2. Somewhere among the calculated states within 0.1 eV of the edge, the band meets the next.", "A mass over 50 mₑ is only rough.", "The sums are corrected by the error that their k-mesh leaves in r²SCAN, which changes the mean mass by 12%.", "Real carriers in bands so narrow often hop as small polarons, which are left out."]}, "run_times": {"this_property": ["HSE06 single point with band energies (32 atoms, 8 k-points, bands at 2 k-points): 4.3 min on 32 vCPUs (Intel Xeon).", "r²SCAN single point with band energies, 2 runs (32 atoms, 8 k-points, bands at 29 k-points): 25 to 27 s each on 32 vCPUs (AMD EPYC).", "r²SCAN+SOC single point with band energies, 8 runs (32 atoms, 8 k-points): from 81 s (bands at 27 k-points) to 5.0 min (bands at 29 k-points) on 32 vCPUs (AMD EPYC), summing to 21 min.", "HSE06+SOC single point with band energies, 17 runs (32 atoms, 8 k-points): from 2.1 h (bands at 4 k-points) to 7.0 h (bands at 10 k-points) on 8 vCPUs, summing to 80 h.", "Together these used 652 vCPU-hours."]}}